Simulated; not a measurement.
{"formula": "TaSbO4", "space_group": "Pna2_1", "property": "spin–orbit splittings at the band edges", "method": {"name": "r²SCAN with spin–orbit coupling", "program": "dft", "known_error": "In our tests on 11 semiconductors with no atom heavier than tellurium, r²SCAN's split-off energies were typically 5% under the measured ones (in Carrier and Wei, arXiv:cond-mat/0403409), while its gaps are usually too narrow, and its spin splittings have had only one test against measurement (Sakano et al., arXiv:1205.3005)."}, "notes": ["The bands, and so the gap, were made self-consistent with spin–orbit coupling, with no atom moved.", "The ground state's gap with the coupling is from another run, whose band edges were sought in another way.", "Coordinates of k are in the reciprocal axes of the conventional cell.", "The remaining notes are on the crystal's structure and ground state.", "In a wide-gap oxide of Ti, V, Nb, Ta, Mo or W, the gap in r²SCAN is typically 0 to 15% below the measured edge of absorption, by our tests."], "values": {"r²SCAN_gap_without_the_coupling_eV": 3.45, "r²SCAN_gap_with_the_coupling_eV": 3.38, "valence_top_at": "near k = (0.12, 0.17, 0)", "conduction_bottom_at": "near k = (0, 0.08, 0)", "valence_spin_splitting_meV": 5, "conduction_spin_splitting_meV": 80}, "measured": ["Measured: band gap 3.7 eV (powder, diffuse reflectance)."], "structure": {"cell": {"a": 5.545, "b": 4.931, "c": 11.899}, "sites": [["Ta", "4a", 0.121, 0.0092, 0], ["Sb", "4a", 0.0324, 0.4514, 0.252], ["O", "4a", 0.0794, 0.7084, 0.4395], ["O", "4a", 0.1331, 0.2232, 0.5404], ["O", "4a", 0.1511, 0.8357, 0.8378], ["O", "4a", 0.174, 0.1658, 0.1486]], "relaxed_in": "r²SCAN", "starting_structure": "a guess, made by putting other elements into another crystal's structure, and relaxing or resizing it with learned potentials"}, "ground_state": {"method": "r²SCAN", "program": "dft", "energy_above_hull_meV_per_atom": 0, "magnetic_order": "none"}, "notes_on_the_results": {"notes": ["Without the coupling, the conduction edge at Γ has three levels within 105 meV. With it, the second pair of levels there lies 9.2 meV higher than the first, and the third 155 meV higher. The closest fit to one threefold level has a split-off energy of 123 meV, with the reverse of the coupling's sign in p orbitals. That doesn't count as a value, since the fit misses one of the levels by 22 meV.", "Without the coupling, the valence edge isn't a threefold level that lies clear of the other bands, so it gets no split-off energy.", "Spins at the valence edge: the band's two branches lie 4.7 meV apart. The edge is a valley away from the k-points at which time reversal makes them meet, so it has no linear coefficient. Of such points the band comes nearest to the edge at Γ, 36 meV lower, near which its branches part by 2αk, with α of 0.06 eV Å along [1 0 0], under 0.05 along [0 1 0], and next to nothing at right angles to both.", "Spins at the conduction edge: the band's two branches lie 80 meV apart. The edge lies 0.106 Å⁻¹ from Γ, where time reversal makes them meet, and 34 meV lower than the band there. At Γ another level lies only 9.2 meV away, so no one linear coefficient describes it. In the directions that were tried, a step of 0.004 Å⁻¹ parts the two levels nearest the gap as an α of up to 0.44 eV Å would, which doesn't count."]}, "run_times": {"this_property": ["r²SCAN+SOC single point with band energies (24 atoms, 36 k-points, with a search for the band edges over many further k-points): 94 s on 16 vCPUs (AMD EPYC)."]}}